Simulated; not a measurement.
{"film": "amorphous InGaZnO₄ (cooled at 270 K/ps)", "defect": "an oxygen vacancy", "method": "Plane-wave PAW DFT in VASP 6.6.1, with the potentials In_d, Ga_d_GW, Zn, O and H, at 450 eV, in a periodic amorphous cell of about 72 metal atoms, made self-consistent at the one k-point (¼, ¼, ¼). Each run begins with a rough one in PBEsol, which in a charged cell gives a BRMIX warning, as it starts from neutral atoms. Every run is a single point at a structure that r²SCAN relaxed in our DFT code, in a cell that a learned potential had quenched. A defect's structure is a minimum from a search about one site. It needn't be the lowest there, nor its charge the stable one. The cell has one defect for about 100 O, and a uniform background cancels any charge. Its O are matched to the perfect film's by the least movement, which also names any vacant site, and a distance from the defect is from the nearest of that site and its H. r²SCAN and LAK are meta-GGAs, and HSE06 is a screened hybrid. A quadrupole coupling, as NMR sees it, is C_Q = eQV_zz/h, where V_zz is the largest principal value in size of the electric field gradient at the nucleus, with the atoms at rest and no spin. η is that tensor's asymmetry, from 0 to 1, and near 1 the sign of C_Q means little. Q is 2.85783 for ²H, −25.58 for ¹⁷O, 772 for ¹¹⁵In, 107 for ⁷¹Ga and 122 for ⁶⁷Zn, in mb (Pyykkö, Mol. Phys. 116, 1328, 2018), the last good to 8%. The cores are frozen, so their polarisation is left out. The atoms described are any H, any hydroxyl's O, the nearest metal to any H on metal and, where electrons are trapped, the nearby metal or pair of metals whose spheres gain most s electrons in r²SCAN. Beside an H, those must also match the metals that hold the electrons in our DFT code. If that leaves no O or no metal, the most changed one is added, which is that within 4 Å whose 1s level the defect moves most, up or down. In, Ga and Zn count as bonded to O within 2.65, 2.35 and 2.5 Å, and to H within 2.45, 2.2 and 2.25, and H to O within 1.3.", "film's_making": "The film is modelled by 8 cubic, periodic and stoichiometric cells of 168 atoms, with no surface and no hydrogen of their own. A learned potential cooled each from a melt, at 270 K/ps from 1,900 to 700 K, at no pressure. r²SCAN relaxed the cells to zero pressure, though a cube keeps a shear stress of about 1 GPa, and aged them: it put a vacancy (neutral, and +2) or a proton at each O, or a hydride beside each metal atom, relaxed, undid that and relaxed again, and kept any form that was over 0.04 eV lower with no O–O or metal–metal bond. A wider search can still find lower ones. A sputtered or ALD film isn't made so, and its structure may differ.", "known_errors": "Against PySCF's r²SCAN with all electrons in 11 small molecules, the gradients at In, Ga and Zn were on average 10 to 12% too small with the usual potentials, and 2 to 4% with semicore ones, which free the next s and p shells. With either they were about 4% too small at O, and 3% too large at H. In four cells of amorphous InGaZnO₄, semicore potentials raised In's by 10%, Ga's by 9% and Zn's by 4%. No value here is corrected for that. In five defects' cells with the usual potentials, a cutoff of 600 eV or four k-points moved an element's in r²SCAN by under 1% on average. No larger cell was tried, and no second code has repeated a film.", "lab_check": "Against seven measured couplings of Zn, Ga and O in crystalline oxides and hydroxides, r²SCAN's median miss was 20%, which misses our bar of 15%, LAK's 20% and HSE06's 18%. r²SCAN's were 20 to 26% too small at three Ga, 43% at the one Zn, and up to 17% too large at three O. With semicore potentials, which we tried afterwards, its median miss was 18%. We found none at In or H, or in a film.", "series": "Quadrupole couplings: oxygen vacancies in amorphous InGaZnO₄ (cooled at 270 K/ps)", "cell": {"name": "cell 2, site 133", "atoms_with_no_defect": "In24 Ga24 Zn24 O96", "side_Å": 13.05, "film's_density_g/cm³": 5.75}, "charge": "+2", "metals_about_the_vacant_site_in_the_perfect_film": "InGaZn2", "atoms_within_4_Å_of_the_defect_or_described_below,_by_their_numbers_in_this_cell,_xyz_in_Å": "the vacant site: 0.00 0.00 0.00; Zn 56: 0.62 -1.26 0.78; O 142: 1.56 -0.48 -0.70; O 81: 0.55 0.29 2.17; In 1: 1.09 1.73 -1.04; Zn 51: -1.05 1.21 1.69; O 127: -1.07 -2.10 0.36; O 114: -0.11 2.50 0.62; Ga 46: -2.00 -1.49 -1.09; O 85: -2.75 0.13 -1.36; O 140: -0.57 1.80 -2.46; O 118: -0.73 -1.82 -2.42; In 15: 1.70 -1.07 -2.70; O 73: 2.87 1.68 0.49; Zn 57: 3.39 -0.17 0.11; O 165: 1.64 -2.26 2.11; O 77: -2.78 0.75 2.11; In 23: 1.80 2.10 2.29; Zn 61: 0.52 -1.10 3.50; O 98: 2.17 1.08 -2.90", "nuclei": [{"nucleus": "¹⁷O of atom 142", "is": "the most changed O within 4 Å", "neighbours_(and_how_many_O_each_metal_has)": "Zn at 1.92 Å (4 O), Zn at 2.03 Å (4 O), In at 2.09 Å (6 O), In at 2.28 Å (6 O)", "from_the_defect_Å": 1.77, "in_the_perfect_film": "Zn at 1.89 Å (4 O), Zn at 1.97 Å (5 O), In at 2.09 Å (6 O)", "moved_from_there_Å": 1.48, "in_the_perfect_film_in_r²SCAN": {"C_Q_MHz": 1.73, "η": 0.39}, "C_Q_MHz": {"r²SCAN": -1.92, "LAK": 1.84, "HSE06": -2.06}, "η": {"r²SCAN": 0.97, "LAK": 0.85, "HSE06": 0.9}}, {"nucleus": "¹¹⁵In of atom 15", "is": "the most changed metal within 4 Å", "neighbours": "O at 2.09, 2.12, 2.13, 2.22, 2.41 and 2.56 Å; nearest metal Zn at 3.19 Å", "from_the_defect_Å": 3.37, "in_the_perfect_film": "O at 2.08, 2.09, 2.14, 2.18, 2.25 and 2.62 Å; nearest metal Zn at 3.07 Å", "moved_from_there_Å": 0.12, "in_the_perfect_film_in_r²SCAN": {"C_Q_MHz": -270, "η": 0.33}, "C_Q_MHz": {"r²SCAN": -187, "LAK": -187, "HSE06": -196}, "η": {"r²SCAN": 0.76, "LAK": 0.76, "HSE06": 0.76}}], "other_atoms_within_4_Å": {"columns": "the atom (and its neighbours), its distance from the defect in Å, C_Q in MHz in the perfect film in r²SCAN, the same here in r²SCAN, LAK and HSE06, and η here in r²SCAN", "rows": ["Zn 56 (4 O) 1.61 25.8 20.1 20.6 20.4 0.14", "O 81 (InZn3, was InGaZn2) 2.25 3.12 2.07 1.93 2.20 0.63", "In 1 (6 O) 2.29 -239 -83 -81 -89 0.77", "Zn 51 (3 O, was 4 O) 2.33 -19.5 55.6 56.4 56.2 0.40", "O 127 (InGaZn, was InGa2Zn) 2.38 1.78 4.93 4.63 5.14 0.18", "O 114 (In3Zn) 2.57 2.76 2.64 2.38 2.86 0.61", "Ga 46 (4 O) 2.73 23.5 -21.2 -21.2 -22.2 0.57", "O 85 (InGa2Zn, was InGaZn) 3.07 -4.05 3.37 3.18 3.51 0.89", "O 140 (In2Ga) 3.10 4.29 4.54 4.19 4.79 0.70", "O 118 (In2Ga2) 3.11 2.84 1.83 1.75 1.88 0.92", "O 73 (In2Zn2) 3.37 4.35 1.87 1.78 1.87 0.32", "Zn 57 (4 O, was 5 O) 3.40 -21.7 19.3 19.7 19.5 0.88", "O 165 (Zn4) 3.50 2.89 3.24 3.06 3.34 0.54", "O 77 (InGaZn2) 3.57 2.81 3.55 3.34 3.69 0.63", "In 23 (6 O) 3.59 115 165 164 177 0.82", "Zn 61 (5 O, was 4 O) 3.70 20.5 -33.7 -34.1 -35.0 0.75", "O 98 (In3Zn, was In2Zn2) 3.78 3.20 3.16 3.01 3.28 0.87"]}, "run_times": ["r²SCAN ground state, with core levels and field gradients, in VASP, 2 runs (167 to 168 atoms): 799 to 847 s each on 16 vCPUs (AMD EPYC).", "LAK ground state, with core levels and field gradients, in VASP (167 atoms): 950 s on 16 vCPUs (Intel Xeon).", "HSE06 ground state, with core levels and field gradients, in VASP (167 atoms): 2,463 s on 16 vCPUs (AMD EPYC)."]}